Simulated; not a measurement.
{"formula": "C38H38O4", "space_group": "P-1", "property": "spin–orbit splittings at the band edges", "method": {"name": "r²SCAN with spin–orbit coupling", "program": "dft", "known_error": "In our tests on 11 semiconductors with no atom heavier than tellurium, r²SCAN's split-off energies were typically 5% under the measured ones (in Carrier and Wei, arXiv:cond-mat/0403409), while its gaps are usually too narrow, and its spin splittings have had only one test against measurement (Sakano et al., arXiv:1205.3005)."}, "notes": ["The bands, and so the gap, were made self-consistent with spin–orbit coupling, with no atom moved.", "The crystal has an inversion, which with time reversal keeps every level twofold, so no band's spins are split.", "Coordinates of k are in the reciprocal axes of the conventional cell.", "The remaining notes are on the crystal's structure and ground state.", "In a crystal of molecules, the gap in r²SCAN+rVV10 was typically 35 to 45% narrower than by G₀W₀ in our tests."], "structure": {"cell": {"a": 8.192, "b": 9.054, "c": 10.118, "alpha": 96.92, "beta": 96.01, "gamma": 106.04}, "sites": [["C", "2i", -0.0019, 0.4384, 0.1644], ["C", "2i", -0.0004, 0.8947, 0.3886], ["C", "2i", 0.0067, 0.7127, 0.8163], ["C", "2i", 0.0773, 0.1569, 0.5028], ["C", "2i", 0.0776, 0.0527, 0.3898], ["C", "2i", 0.141, 0.2624, 0.2432], ["C", "2i", 0.1466, 0.562, 0.2076], ["C", "2i", 0.1692, 0.1097, 0.2741], ["C", "2i", 0.2925, 0.3856, 0.2839], ["C", "2i", 0.2951, 0.5368, 0.2688], ["C", "2i", 0.2908, 0.7001, 0.5983], ["C", "2i", 0.3076, 0.3439, 0.9151], ["C", "2i", 0.3576, 0.1944, 0.8953], ["C", "2i", 0.3626, 0.1599, 0.3193], ["C", "2i", 0.3581, 0.8613, 0.6127], ["C", "2i", 0.3959, 0.6071, 0.6268], ["C", "2i", 0.43, 0.3219, 0.3308], ["C", "2i", 0.4666, 0.0674, 0.3467], ["C", "2i", 0.4711, 0.7925, 0.0244], ["H", "2i", 0.0012, 0.8116, 0.3031], ["H", "2i", 0.1154, 0.5408, 0.8849], ["H", "2i", 0.1237, 0.8078, 0.8483], ["H", "2i", 0.1164, 0.0641, 0.8912], ["H", "2i", 0.1359, 0.2806, 0.5053], ["H", "2i", 0.1479, 0.6786, 0.1911], ["H", "2i", 0.1744, 0.0243, 0.0872], ["H", "2i", 0.1545, 0.6469, 0.5656], ["H", "2i", 0.1795, 0.3264, 0.8612], ["H", "2i", 0.2735, 0.9314, 0.5914], ["H", "2i", 0.306, 0.3814, 0.0215], ["H", "2i", 0.3427, 0.4819, 0.6174], ["H", "2i", 0.3621, 0.1616, 0.7877], ["H", "2i", 0.3975, 0.4369, 0.877], ["H", "2i", 0.4108, 0.6332, 0.3022], ["H", "2i", 0.3726, 0.6938, 0.0469], ["H", "2i", 0.4131, 0.9421, 0.3369], ["H", "2i", 0.4322, 0.8973, 0.0482], ["H", "2i", 0.4781, 0.7738, 0.9166], ["O", "2i", 0.1153, 0.9871, 0.1625], ["O", "2i", 0.2307, 0.0701, 0.9357]], "relaxed_in": "r²SCAN+rVV10", "starting_structure": "a measured one from the Crystallography Open Database"}, "values": {"r²SCAN_gap_without_the_coupling_eV": 3.21, "r²SCAN_gap_with_the_coupling_eV": 3.21, "valence_top_at": "zone-boundary point k = (0.5, 0, −0.5)", "conduction_bottom_at": "zone-boundary point k = (0, 0, 0.5)", "valence_spin_splitting_meV": 0, "valence_spin_splitting_coefficient_α_eV_Å": 0, "conduction_spin_splitting_meV": 0, "conduction_spin_splitting_coefficient_α_eV_Å": 0}, "ground_state": {"method": "r²SCAN+rVV10", "program": "dft", "energy_above_hull_meV_per_atom": 144, "magnetic_order": "none"}, "notes_on_the_results": {"notes": ["Without the coupling, neither edge is a threefold level that lies clear of the other bands, so no split-off energy is given.", "The remaining notes are on the crystal's structure and ground state.", "Its volume ends 6% smaller than in the measured structure from which it began. The calculation leaves out thermal and zero-point expansion."]}, "run_times": {"this_property": ["r²SCAN single point, 2 runs (80 atoms): 13 s (18 k-points) and 34 s (60 k-points) on 16 vCPUs (Intel Xeon).", "r²SCAN single point with band energies, 3 runs (80 atoms, 18 k-points): from 7 s (bands at 15 k-points) to 20 s (bands at 66 k-points) on 16 vCPUs (AMD EPYC), summing to 38 s.", "r²SCAN+SOC single point with band energies (80 atoms, 18 k-points, with a search for the band edges over many further k-points): 48 s on 16 vCPUs (Intel Xeon).", "Together these used 35 vCPU-minutes."]}}